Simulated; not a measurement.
{"material": "amorphous Sc₀.₆Si₀.₄O₁.₇ on GaN", "family": "amorphous insulators on GaN and silicon carbide", "design": {"channel": "GaN", "host": "Sc", "guest": "Si", "share": 0.4, "nitrogen": 0}, "what": "one periodic stack of amorphous Sc₀.₆Si₀.₄O₁.₇ and GaN(0001), with two interfaces", "formula": "Ga120Sc26H18N120O82Si17", "method": "Quenched from the melt with the learned potential PET-MAD, and partly relaxed in r²SCAN with the channel's inner planes held. The barriers use this stack's line-up, HSE06 edges for the channel, and dielectric-dependent PBE0 edges for the vibrating glass. The channel is two mirrored halves, whose backs are capped with hydrogen and face each other across a gap.", "check_against_measurements": {"summary": "Barriers for holes were compared with 18 photoemission values from three groups, mostly of simple oxides on GaN. A change of insulator within one group's values was 0.63 eV off, against 1.03 eV for predicting no change, but among the metal oxides alone it was hardly better than predicting no change. Barriers for electrons failed the same check (1.6 eV off, no better than no change), and oxynitrides, the interface's own dipole and the other properties are unchecked.", "properties": {"barrier for holes": {"bar": "missed, with an error in a change of 0.63 eV, where 0.5 was allowed and predicting no change gives 1.03", "least_change_taken_as_resolved": "0.65 eV"}}, "failed": {"barrier for electrons": "an error in a change of 1.63 eV, against a bar of 0.50 and 1.60 for predicting no change"}}, "known_limit": "Against 12 measured cases on GaN and SiC, ten of this method's conduction edges were within about 0.8 eV, as often high as low. MgO's was about 3 eV too low, and that of an oxide of Al and Ti 1.5 eV too high. So a change in the barrier for electrons between insulators was no better than predicting none.", "caveats": ["By our own rule, a cell is partly crystallised if its cations' strongest Bragg peak is over half a perfect crystal's. Glassy ones have 0.15 to 0.4 of it, and some lie between.", "The hybrid's gaps of these glasses can miss those of real films by about 2 eV either way. Silica's is 9.9 eV against a measured 8.9 (Afanas'ev and Stesmans, 2000), and MgO's barriers on GaN are 2.3 eV for holes and 0.1 for electrons, against a measured 1.2 and 2.8 (Supardan and colleagues, 2019)."], "quench_ps": 14.1, "partly_crystallised": false, "strongest_bragg_peak_of_the_cations": 0.198, "barriers_ev": {"electrons": 2.904, "holes": 0.985}, "r2scan_gap_at_one_k_point_ev": 2.097, "largest_force_left_ev_angstrom": 0.062, "structure_from_learned_potential": {"lattice_angstrom": [[9.567, 5.524, 0.0], [-9.567, 5.524, 0.0], [0.0, 0.0, 46.773]], "sites_fractional": [["Ga", 0.994, 0.4935, 0.6033], ["Ga", 0.1682, 0.8351, 0.5958], ["Ga", 0.0005, 0.9998, 0.5967], ["Ga", 0.1645, 0.3334, 0.6005], ["Ga", 0.3282, 0.663, 0.6039], ["Ga", 0.3349, 0.1713, 0.5955], ["Ga", 0.4984, 0.5007, 0.6012], ["Ga", 0.6685, 0.8323, 0.5949], ["Ga", 0.5029, 0.0069, 0.6002], ["Ga", 0.661, 0.3389, 0.6006], ["Ga", 0.8424, 0.6637, 0.5998], ["Ga", 0.8368, 0.1684, 0.5993], ["N", 0.1637, 0.6627, 0.5881], ["N", 0.3394, 0.004, 0.5842], ["N", 0.1645, 0.1678, 0.5847], ["N", 0.3329, 0.5037, 0.5871], ["N", 0.4989, 0.8333, 0.5889], ["N", 0.4975, 0.3385, 0.5845], ["N", 0.6711, 0.6659, 0.5877], ["N", 0.8326, 0.9986, 0.5852], ["N", 0.6691, 0.1717, 0.5876], ["N", 0.833, 0.4958, 0.5857], ["N", 0.0002, 0.8334, 0.5842], ["N", 0.9987, 0.3336, 0.5857], ["Ga", 0.1656, 0.6639, 0.5453], ["Ga", 0.3346, 0.0008, 0.5431], ["Ga", 0.1664, 0.1679, 0.5435], ["Ga", 0.333, 0.5005, 0.5453], ["Ga", 0.4978, 0.8327, 0.5447], ["Ga", 0.5006, 0.3348, 0.5436], ["Ga", 0.6673, 0.6647, 0.5444], ["Ga", 0.8341, 0.001, 0.5431], ["Ga", 0.6674, 0.1683, 0.545], ["Ga", 0.834, 0.4988, 0.5446], ["Ga", 0.9994, 0.8328, 0.5432], ["Ga", 0.0003, 0.3343, 0.5446], ["N", 0.0, 0.5, 0.5307], ["N", 0.1667, 0.8333, 0.5307], ["N", 0.0, 0.0, 0.5307], ["N", 0.1667, 0.3333, 0.5307], ["N", 0.3333, 0.6667, 0.5307], ["N", 0.3333, 0.1667, 0.5307], ["N", 0.5, 0.5, 0.5307], ["N", 0.6667, 0.8333, 0.5307], ["N", 0.5, 0.0, 0.5307], ["N", 0.6667, 0.3333, 0.5307], ["N", 0.8333, 0.6667, 0.5307], ["N", 0.8333, 0.1667, 0.5307], ["Ga", 0.0, 0.5, 0.4888], ["Ga", 0.1667, 0.8333, 0.4888], ["Ga", 0.0, 0.0, 0.4888], ["Ga", 0.1667, 0.3333, 0.4888], ["Ga", 0.3333, 0.6667, 0.4888], ["Ga", 0.3333, 0.1667, 0.4888], ["Ga", 0.5, 0.5, 0.4888], ["Ga", 0.6667, 0.8333, 0.4888], ["Ga", 0.5, 0.0, 0.4888], ["Ga", 0.6667, 0.3333, 0.4888], ["Ga", 0.8333, 0.6667, 0.4888], ["Ga", 0.8333, 0.1667, 0.4888], ["N", 0.1667, 0.6667, 0.4751], ["N", 0.3333, 1.0, 0.4751], ["N", 0.1667, 0.1667, 0.4751], ["N", 0.3333, 0.5, 0.4751], ["N", 0.5, 0.8333, 0.4751], ["N", 0.5, 0.3333, 0.4751], ["N", 0.6667, 0.6667, 0.4751], ["N", 0.8333, 1.0, 0.4751], ["N", 0.6667, 0.1667, 0.4751], ["N", 0.8333, 0.5, 0.4751], ["N", 0.0, 0.8333, 0.4751], ["N", 1.0, 0.3333, 0.4751], ["Ga", 0.1667, 0.6667, 0.4333], ["Ga", 0.3333, 1.0, 0.4333], ["Ga", 0.1667, 0.1667, 0.4333], ["Ga", 0.3333, 0.5, 0.4333], ["Ga", 0.5, 0.8333, 0.4333], ["Ga", 0.5, 0.3333, 0.4333], ["Ga", 0.6667, 0.6667, 0.4333], ["Ga", 0.8333, 1.0, 0.4333], ["Ga", 0.6667, 0.1667, 0.4333], ["Ga", 0.8333, 0.5, 0.4333], ["Ga", 0.0, 0.8333, 0.4333], ["Ga", 1.0, 0.3333, 0.4333], ["N", 0.0, 0.5, 0.4196], ["N", 0.1667, 0.8333, 0.4196], ["N", 0.0, 0.0, 0.4196], ["N", 0.1667, 0.3333, 0.4196], ["N", 0.3333, 0.6667, 0.4196], ["N", 0.3333, 0.1667, 0.4196], ["N", 0.5, 0.5, 0.4196], ["N", 0.6667, 0.8333, 0.4196], ["N", 0.5, 0.0, 0.4196], ["N", 0.6667, 0.3333, 0.4196], ["N", 0.8333, 0.6667, 0.4196], ["N", 0.8333, 0.1667, 0.4196], ["Ga", 0.0, 0.5, 0.3778], ["Ga", 0.1667, 0.8333, 0.3778], ["Ga", 0.0, 0.0, 0.3778], ["Ga", 0.1667, 0.3333, 0.3778], ["Ga", 0.3333, 0.6667, 0.3778], ["Ga", 0.3333, 0.1667, 0.3778], ["Ga", 0.5, 0.5, 0.3778], ["Ga", 0.6667, 0.8333, 0.3778], ["Ga", 0.5, 0.0, 0.3778], ["Ga", 0.6667, 0.3333, 0.3778], ["Ga", 0.8333, 0.6667, 0.3778], ["Ga", 0.8333, 0.1667, 0.3778], ["N", 0.1667, 0.6667, 0.3641], ["N", 0.3333, 1.0, 0.3641], ["N", 0.1667, 0.1667, 0.3641], ["N", 0.3333, 0.5, 0.3641], ["N", 0.5, 0.8333, 0.3641], ["N", 0.5, 0.3333, 0.3641], ["N", 0.6667, 0.6667, 0.3641], ["N", 0.8333, 1.0, 0.3641], ["N", 0.6667, 0.1667, 0.3641], ["N", 0.8333, 0.5, 0.3641], ["N", 0.0, 0.8333, 0.3641], ["N", 1.0, 0.3333, 0.3641], ["H", 0.3333, 1.0, 0.3423], ["H", 0.1667, 0.1667, 0.3423], ["H", 0.3333, 0.5, 0.3423], ["H", 0.5, 0.8333, 0.3423], ["H", 0.6667, 0.6667, 0.3423], ["H", 0.6667, 0.1667, 0.3423], ["H", 0.8333, 0.5, 0.3423], ["H", 0.0, 0.8333, 0.3423], ["H", 1.0, 0.3333, 0.3423], ["Ga", 0.9927, 0.4985, 0.0029], ["Ga", 0.1685, 0.8314, 0.0001], ["Ga", 0.9958, 0.9976, 0.9988], ["Ga", 0.1606, 0.3344, 0.9994], ["Ga", 0.3268, 0.6614, 0.9992], ["Ga", 0.328, 0.1684, 0.9995], ["Ga", 0.5053, 0.4978, 0.9991], ["Ga", 0.6631, 0.8304, 0.0029], ["Ga", 0.496, 0.9991, 0.9998], ["Ga", 0.6633, 0.3271, 0.998], ["Ga", 0.8328, 0.668, 0.0008], ["Ga", 0.8294, 0.1637, 0.0011], ["N", 0.1653, 0.665, 0.0147], ["N", 0.331, 0.0025, 0.0132], ["N", 0.1597, 0.1673, 0.0131], ["N", 0.3339, 0.4975, 0.0115], ["N", 0.4919, 0.829, 0.0133], ["N", 0.4987, 0.3298, 0.0131], ["N", 0.6657, 0.6639, 0.0155], ["N", 0.8318, 0.9976, 0.0143], ["N", 0.6629, 0.1627, 0.014], ["N", 0.8249, 0.4974, 0.0136], ["N", 0.002, 0.8343, 0.0132], ["N", 0.9954, 0.3312, 0.0148], ["Ga", 0.1672, 0.667, 0.0559], ["Ga", 0.3333, 0.0009, 0.0552], ["Ga", 0.1656, 0.1667, 0.055], ["Ga", 0.3339, 0.4997, 0.0547], ["Ga", 0.4985, 0.8328, 0.0554], ["Ga", 0.5003, 0.333, 0.0549], ["Ga", 0.6666, 0.6658, 0.0562], ["Ga", 0.834, 1.0, 0.0557], ["Ga", 0.6662, 0.1665, 0.0554], ["Ga", 0.8312, 0.4994, 0.0555], ["Ga", 0.0004, 0.8338, 0.0552], ["Ga", 0.9996, 0.3326, 0.056], ["N", 0.0, 0.5, 0.0692], ["N", 0.1667, 0.8333, 0.0692], ["N", 0.0, 0.0, 0.0692], ["N", 0.1667, 0.3333, 0.0692], ["N", 0.3333, 0.6667, 0.0692], ["N", 0.3333, 0.1667, 0.0692], ["N", 0.5, 0.5, 0.0692], ["N", 0.6667, 0.8333, 0.0692], ["N", 0.5, 0.0, 0.0692], ["N", 0.6667, 0.3333, 0.0692], ["N", 0.8333, 0.6667, 0.0692], ["N", 0.8333, 0.1667, 0.0692], ["Ga", 0.0, 0.5, 0.1111], ["Ga", 0.1667, 0.8333, 0.1111], ["Ga", 0.0, 0.0, 0.1111], ["Ga", 0.1667, 0.3333, 0.1111], ["Ga", 0.3333, 0.6667, 0.1111], ["Ga", 0.3333, 0.1667, 0.1111], ["Ga", 0.5, 0.5, 0.1111], ["Ga", 0.6667, 0.8333, 0.1111], ["Ga", 0.5, 0.0, 0.1111], ["Ga", 0.6667, 0.3333, 0.1111], ["Ga", 0.8333, 0.6667, 0.1111], ["Ga", 0.8333, 0.1667, 0.1111], ["N", 0.1667, 0.6667, 0.1247], ["N", 0.3333, 1.0, 0.1247], ["N", 0.1667, 0.1667, 0.1247], ["N", 0.3333, 0.5, 0.1247], ["N", 0.5, 0.8333, 0.1247], ["N", 0.5, 0.3333, 0.1247], ["N", 0.6667, 0.6667, 0.1247], ["N", 0.8333, 1.0, 0.1247], ["N", 0.6667, 0.1667, 0.1247], ["N", 0.8333, 0.5, 0.1247], ["N", 0.0, 0.8333, 0.1247], ["N", 1.0, 0.3333, 0.1247], ["Ga", 0.1667, 0.6667, 0.1666], ["Ga", 0.3333, 1.0, 0.1666], ["Ga", 0.1667, 0.1667, 0.1666], ["Ga", 0.3333, 0.5, 0.1666], ["Ga", 0.5, 0.8333, 0.1666], ["Ga", 0.5, 0.3333, 0.1666], ["Ga", 0.6667, 0.6667, 0.1666], ["Ga", 0.8333, 1.0, 0.1666], ["Ga", 0.6667, 0.1667, 0.1666], ["Ga", 0.8333, 0.5, 0.1666], ["Ga", 0.0, 0.8333, 0.1666], ["Ga", 1.0, 0.3333, 0.1666], ["N", 0.0, 0.5, 0.1803], ["N", 0.1667, 0.8333, 0.1803], ["N", 0.0, 0.0, 0.1803], ["N", 0.1667, 0.3333, 0.1803], ["N", 0.3333, 0.6667, 0.1803], ["N", 0.3333, 0.1667, 0.1803], ["N", 0.5, 0.5, 0.1803], ["N", 0.6667, 0.8333, 0.1803], ["N", 0.5, 0.0, 0.1803], ["N", 0.6667, 0.3333, 0.1803], ["N", 0.8333, 0.6667, 0.1803], ["N", 0.8333, 0.1667, 0.1803], ["Ga", 0.0, 0.5, 0.2221], ["Ga", 0.1667, 0.8333, 0.2221], ["Ga", 0.0, 0.0, 0.2221], ["Ga", 0.1667, 0.3333, 0.2221], ["Ga", 0.3333, 0.6667, 0.2221], ["Ga", 0.3333, 0.1667, 0.2221], ["Ga", 0.5, 0.5, 0.2221], ["Ga", 0.6667, 0.8333, 0.2221], ["Ga", 0.5, 0.0, 0.2221], ["Ga", 0.6667, 0.3333, 0.2221], ["Ga", 0.8333, 0.6667, 0.2221], ["Ga", 0.8333, 0.1667, 0.2221], ["N", 0.1667, 0.6667, 0.2358], ["N", 0.3333, 1.0, 0.2358], ["N", 0.1667, 0.1667, 0.2358], ["N", 0.3333, 0.5, 0.2358], ["N", 0.5, 0.8333, 0.2358], ["N", 0.5, 0.3333, 0.2358], ["N", 0.6667, 0.6667, 0.2358], ["N", 0.8333, 1.0, 0.2358], ["N", 0.6667, 0.1667, 0.2358], ["N", 0.8333, 0.5, 0.2358], ["N", 0.0, 0.8333, 0.2358], ["N", 1.0, 0.3333, 0.2358], ["H", 0.3333, 1.0, 0.2576], ["H", 0.1667, 0.1667, 0.2576], ["H", 0.3333, 0.5, 0.2576], ["H", 0.5, 0.8333, 0.2576], ["H", 0.6667, 0.6667, 0.2576], ["H", 0.6667, 0.1667, 0.2576], ["H", 0.8333, 0.5, 0.2576], ["H", 0.0, 0.8333, 0.2576], ["H", 1.0, 0.3333, 0.2576], ["O", 0.2156, 0.7333, 0.6886], ["O", 0.963, 0.4511, 0.642], ["O", 0.1781, 0.9984, 0.7998], ["O", 0.5255, 0.17, 0.851], ["O", 0.1827, 0.8294, 0.9607], ["Sc", 0.8985, 0.7909, 0.6656], ["O", 0.0246, 0.9889, 0.6368], ["O", 0.8544, 0.1315, 0.6371], ["O", 0.9956, 0.5066, 0.9643], ["O", 0.8116, 0.4153, 0.8956], ["O", 0.898, 0.6608, 0.6366], ["Sc", 0.1714, 0.2214, 0.8717], ["O", 0.1987, 0.8954, 0.6333], ["O", 0.8155, 0.4686, 0.7082], ["Sc", 0.1778, 0.1241, 0.7693], ["O", 0.4523, 0.7335, 0.692], ["Si", 0.6087, 0.1036, 0.6678], ["Sc", 0.7383, 0.2573, 0.7844], ["Sc", 0.6626, 0.0691, 0.9347], ["O", 0.0035, 0.004, 0.9584], ["Sc", 0.7934, 0.4605, 0.6622], ["O", 0.5061, 0.1174, 0.7879], ["O", 0.8759, 0.416, 0.7615], ["O", 0.2777, 0.6336, 0.9577], ["O", 0.4857, 0.0381, 0.6927], ["O", 0.7546, 0.0843, 0.8509], ["O", 0.5138, 0.5835, 0.8403], ["O", 0.7926, 0.344, 0.8245], ["Sc", 0.232, 0.7497, 0.8608], ["Si", 0.4715, 0.4101, 0.7742], ["O", 0.1892, 0.9896, 0.6788], ["O", 0.7587, 0.8565, 0.6532], ["Si", 0.2822, 0.179, 0.9291], ["Sc", 0.043, 0.8461, 0.9379], ["O", 0.0297, 0.5838, 0.866], ["O", 0.2162, 0.0174, 0.9181], ["Si", 0.8245, 0.0283, 0.8752], ["O", 0.356, 0.2736, 0.7928], ["O", 0.2718, 0.0976, 0.7371], ["Sc", 0.903, 0.1433, 0.7418], ["O", 0.3136, 0.1707, 0.6357], ["O", 0.6266, 0.3781, 0.6367], ["O", 0.4832, 0.5219, 0.6399], ["Si", 0.6797, 0.6807, 0.9516], ["Si", 0.1205, 0.4996, 0.9487], ["O", 0.654, 0.8008, 0.9647], ["O", 0.2857, 0.9191, 0.8366], ["O", 0.6014, 0.1596, 0.9043], ["O", 0.329, 0.6698, 0.8434], ["Si", 0.453, 0.9531, 0.779], ["Sc", 0.9887, 0.1571, 0.9392], ["Sc", 0.3141, 0.9031, 0.6683], ["Sc", 0.6332, 0.3433, 0.923], ["Sc", 0.65, 0.5066, 0.7188], ["O", 0.2845, 0.1454, 0.8585], ["Si", 0.3821, 0.5716, 0.8572], ["O", 0.6638, 0.2949, 0.9596], ["O", 0.9436, 0.3148, 0.7147], ["O", 0.7295, 0.7953, 0.8122], ["Sc", 0.7136, 0.2386, 0.8626], ["O", 0.3873, 0.4616, 0.7544], ["O", 0.7456, 0.9318, 0.7287], ["Sc", 0.73, 0.9693, 0.811], ["O", 0.0844, 0.5031, 0.9147], ["O", 0.741, 0.6921, 0.7395], ["Sc", 0.4335, 0.3415, 0.6672], ["O", 0.4651, 0.9563, 0.7443], ["O", 0.1232, 0.3572, 0.9593], ["O", 0.8353, 0.7048, 0.9609], ["Sc", 0.0186, 0.3263, 0.6661], ["Sc", 0.9001, 0.5529, 0.8313], ["Sc", 0.4858, 0.1695, 0.7301], ["O", 0.4294, 0.2586, 0.9111], ["O", 0.9767, 0.07, 0.8641], ["Sc", 0.5629, 0.9119, 0.716], ["O", 0.2569, 0.4135, 0.8599], ["Si", 0.2914, 0.6494, 0.6777], ["O", 0.2877, 0.8463, 0.7836], ["O", 0.1727, 0.225, 0.9158], ["O", 0.6953, 0.2062, 0.7355], ["Si", 0.8202, 0.0217, 0.6629], ["O", 0.5929, 0.5271, 0.7938], ["O", 0.7094, 0.862, 0.8766], ["O", 0.5495, 0.9047, 0.7948], ["O", 0.5039, 0.027, 0.6402], ["O", 0.116, 0.2297, 0.7396], ["O", 0.5655, 0.5215, 0.9611], ["Si", 0.5926, 0.7666, 0.9004], ["O", 0.9379, 0.8716, 0.7051], ["Si", 0.973, 0.5458, 0.899], ["O", 0.9489, 0.1042, 0.6847], ["Si", 0.18, 0.0258, 0.6458], ["O", 0.2058, 0.4895, 0.6874], ["Sc", 0.5738, 0.6584, 0.6702], ["O", 0.6747, 0.0026, 0.6773], ["O", 0.9655, 0.979, 0.7533], ["Sc", 0.2801, 0.4042, 0.718], ["O", 0.1462, 0.3307, 0.6383], ["O", 0.6724, 0.696, 0.9174], ["O", 0.553, 0.8668, 0.919], ["O", 0.9876, 0.685, 0.9128], ["O", 0.8382, 0.0994, 0.9069], ["Sc", 0.3766, 0.1415, 0.8223], ["Sc", 0.3497, 0.828, 0.936], ["O", 0.4774, 0.5033, 0.6976], ["Si", 0.1893, 0.8607, 0.8073], ["O", 0.7573, 0.5956, 0.8382], ["Sc", 0.3893, 0.0782, 0.8853], ["O", 0.7301, 0.6176, 0.6789], ["O", 0.3209, 0.8663, 0.8955], ["O", 0.737, 0.2546, 0.6673], ["O", 0.0561, 0.714, 0.8132], ["O", 0.5564, 0.3591, 0.7525], ["O", 0.5343, 0.3009, 0.6966], ["O", 0.3129, 0.2087, 0.9623], ["O", 0.8282, 0.1454, 0.9619], ["O", 0.4881, 0.9837, 0.9603], ["Sc", 0.1175, 0.0818, 0.7088], ["O", 0.8284, 0.1341, 0.7819], ["Si", 0.838, 0.3618, 0.7286], ["Si", 0.6525, 0.6325, 0.8213], ["Si", 0.8421, 0.8537, 0.7337], ["O", 0.3274, 0.6933, 0.6435], ["O", 0.446, 0.6403, 0.889], ["O", 0.2511, 0.2573, 0.6891]]}, "structure_after_r2scan": {"lattice_angstrom": [[9.567, 5.524, 0.0], [-9.567, 5.524, 0.0], [0.0, 0.0, 46.773]], "sites_fractional": [["Ga", 0.9963, 0.4941, 0.6038], ["Ga", 0.17, 0.8351, 0.5966], ["Ga", 0.0038, 0.0005, 0.5975], ["Ga", 0.1667, 0.3341, 0.6012], ["Ga", 0.3311, 0.6641, 0.604], ["Ga", 0.3373, 0.1721, 0.5959], ["Ga", 0.5003, 0.5012, 0.6014], ["Ga", 0.6711, 0.8329, 0.5953], ["Ga", 0.5056, 0.0075, 0.6005], ["Ga", 0.6635, 0.3391, 0.6009], ["Ga", 0.8446, 0.6638, 0.6], ["Ga", 0.8393, 0.1683, 0.5996], ["N", 0.1662, 0.6637, 0.5882], ["N", 0.3414, 0.0045, 0.5846], ["N", 0.167, 0.1684, 0.585], ["N", 0.3351, 0.5044, 0.5872], ["N", 0.5014, 0.8342, 0.5887], ["N", 0.4999, 0.3389, 0.5848], ["N", 0.6733, 0.6664, 0.5875], ["N", 0.8358, 0.9988, 0.5853], ["N", 0.6718, 0.1718, 0.5875], ["N", 0.8351, 0.4959, 0.5858], ["N", 0.0028, 0.8343, 0.5845], ["N", 0.001, 0.3341, 0.586], ["Ga", 0.1657, 0.664, 0.5455], ["Ga", 0.3348, 0.0009, 0.5435], ["Ga", 0.1666, 0.168, 0.5438], ["Ga", 0.3331, 0.5005, 0.5455], ["Ga", 0.4981, 0.8328, 0.5449], ["Ga", 0.5008, 0.3349, 0.5438], ["Ga", 0.6675, 0.6648, 0.5445], ["Ga", 0.8346, 0.0011, 0.5434], ["Ga", 0.6677, 0.1684, 0.5451], ["Ga", 0.8343, 0.4988, 0.5448], ["Ga", 0.9998, 0.833, 0.5435], ["Ga", 0.0007, 0.3345, 0.5449], ["N", 0.0, 0.5, 0.5307], ["N", 0.1667, 0.8333, 0.5307], ["N", 0.0, 0.0, 0.5307], ["N", 0.1667, 0.3333, 0.5307], ["N", 0.3333, 0.6667, 0.5307], ["N", 0.3333, 0.1667, 0.5307], ["N", 0.5, 0.5, 0.5307], ["N", 0.6667, 0.8333, 0.5307], ["N", 0.5, 0.0, 0.5307], ["N", 0.6667, 0.3333, 0.5307], ["N", 0.8333, 0.6667, 0.5307], ["N", 0.8333, 0.1667, 0.5307], ["Ga", 0.0, 0.5, 0.4888], ["Ga", 0.1667, 0.8333, 0.4888], ["Ga", 0.0, 0.0, 0.4888], ["Ga", 0.1667, 0.3333, 0.4888], ["Ga", 0.3333, 0.6667, 0.4888], ["Ga", 0.3333, 0.1667, 0.4888], ["Ga", 0.5, 0.5, 0.4888], ["Ga", 0.6667, 0.8333, 0.4888], ["Ga", 0.5, 0.0, 0.4888], ["Ga", 0.6667, 0.3333, 0.4888], ["Ga", 0.8333, 0.6667, 0.4888], ["Ga", 0.8333, 0.1667, 0.4888], ["N", 0.1667, 0.6667, 0.4751], ["N", 0.3333, 1.0, 0.4751], ["N", 0.1667, 0.1667, 0.4751], ["N", 0.3333, 0.5, 0.4751], ["N", 0.5, 0.8333, 0.4751], ["N", 0.5, 0.3333, 0.4751], ["N", 0.6667, 0.6667, 0.4751], ["N", 0.8333, 1.0, 0.4751], ["N", 0.6667, 0.1667, 0.4751], ["N", 0.8333, 0.5, 0.4751], ["N", 0.0, 0.8333, 0.4751], ["N", 1.0, 0.3333, 0.4751], ["Ga", 0.1667, 0.6667, 0.4333], ["Ga", 0.3333, 1.0, 0.4333], ["Ga", 0.1667, 0.1667, 0.4333], ["Ga", 0.3333, 0.5, 0.4333], ["Ga", 0.5, 0.8333, 0.4333], ["Ga", 0.5, 0.3333, 0.4333], ["Ga", 0.6667, 0.6667, 0.4333], ["Ga", 0.8333, 1.0, 0.4333], ["Ga", 0.6667, 0.1667, 0.4333], ["Ga", 0.8333, 0.5, 0.4333], ["Ga", 0.0, 0.8333, 0.4333], ["Ga", 1.0, 0.3333, 0.4333], ["N", 0.0, 0.5, 0.4196], ["N", 0.1667, 0.8333, 0.4196], ["N", 0.0, 0.0, 0.4196], ["N", 0.1667, 0.3333, 0.4196], ["N", 0.3333, 0.6667, 0.4196], ["N", 0.3333, 0.1667, 0.4196], ["N", 0.5, 0.5, 0.4196], ["N", 0.6667, 0.8333, 0.4196], ["N", 0.5, 0.0, 0.4196], ["N", 0.6667, 0.3333, 0.4196], ["N", 0.8333, 0.6667, 0.4196], ["N", 0.8333, 0.1667, 0.4196], ["Ga", 0.0, 0.5, 0.3778], ["Ga", 0.1667, 0.8333, 0.3778], ["Ga", 0.0, 0.0, 0.3778], ["Ga", 0.1667, 0.3333, 0.3778], ["Ga", 0.3333, 0.6667, 0.3778], ["Ga", 0.3333, 0.1667, 0.3778], ["Ga", 0.5, 0.5, 0.3778], ["Ga", 0.6667, 0.8333, 0.3778], ["Ga", 0.5, 0.0, 0.3778], ["Ga", 0.6667, 0.3333, 0.3778], ["Ga", 0.8333, 0.6667, 0.3778], ["Ga", 0.8333, 0.1667, 0.3778], ["N", 0.1667, 0.6667, 0.3641], ["N", 0.3333, 1.0, 0.3641], ["N", 0.1667, 0.1667, 0.3641], ["N", 0.3333, 0.5, 0.3641], ["N", 0.5, 0.8333, 0.3641], ["N", 0.5, 0.3333, 0.3641], ["N", 0.6667, 0.6667, 0.3641], ["N", 0.8333, 1.0, 0.3641], ["N", 0.6667, 0.1667, 0.3641], ["N", 0.8333, 0.5, 0.3641], ["N", 0.0, 0.8333, 0.3641], ["N", 1.0, 0.3333, 0.3641], ["H", 0.3333, 1.0, 0.3423], ["H", 0.1667, 0.1667, 0.3423], ["H", 0.3333, 0.5, 0.3423], ["H", 0.5, 0.8333, 0.3423], ["H", 0.6667, 0.6667, 0.3423], ["H", 0.6667, 0.1667, 0.3423], ["H", 0.8333, 0.5, 0.3423], ["H", 0.0, 0.8333, 0.3423], ["H", 1.0, 0.3333, 0.3423], ["Ga", 0.9936, 0.4986, 0.0029], ["Ga", 0.1692, 0.8313, 0.0002], ["Ga", 0.9969, 0.9973, 0.9988], ["Ga", 0.1612, 0.3331, 0.9998], ["Ga", 0.3267, 0.6611, 0.9993], ["Ga", 0.3295, 0.1696, 0.9994], ["Ga", 0.5042, 0.5008, 0.9995], ["Ga", 0.6655, 0.8335, 0.0022], ["Ga", 0.4968, 0.9986, 0.9989], ["Ga", 0.6634, 0.3296, 0.9989], ["Ga", 0.8327, 0.6681, 0.0011], ["Ga", 0.8305, 0.1648, 0.0001], ["N", 0.166, 0.6652, 0.0148], ["N", 0.3329, 0.0031, 0.0128], ["N", 0.161, 0.1669, 0.0132], ["N", 0.3325, 0.4976, 0.0121], ["N", 0.4933, 0.8288, 0.013], ["N", 0.4983, 0.3325, 0.0134], ["N", 0.6669, 0.6672, 0.0154], ["N", 0.8337, 0.9997, 0.0142], ["N", 0.6634, 0.1627, 0.0135], ["N", 0.827, 0.4991, 0.0139], ["N", 0.0027, 0.8342, 0.0133], ["N", 0.9957, 0.331, 0.0146], ["Ga", 0.1672, 0.667, 0.0559], ["Ga", 0.3338, 0.001, 0.0549], ["Ga", 0.1656, 0.1667, 0.055], ["Ga", 0.3335, 0.4997, 0.0548], ["Ga", 0.4986, 0.8328, 0.0551], ["Ga", 0.5001, 0.3334, 0.0549], ["Ga", 0.6667, 0.6665, 0.0561], ["Ga", 0.8342, 0.0005, 0.0555], ["Ga", 0.6663, 0.1661, 0.0551], ["Ga", 0.8316, 0.4997, 0.0556], ["Ga", 0.0005, 0.8339, 0.0552], ["Ga", 0.9993, 0.3323, 0.0558], ["N", 0.0, 0.5, 0.0692], ["N", 0.1667, 0.8333, 0.0692], ["N", 0.0, 0.0, 0.0692], ["N", 0.1667, 0.3333, 0.0692], ["N", 0.3333, 0.6667, 0.0692], ["N", 0.3333, 0.1667, 0.0692], ["N", 0.5, 0.5, 0.0692], ["N", 0.6667, 0.8333, 0.0692], ["N", 0.5, 0.0, 0.0692], ["N", 0.6667, 0.3333, 0.0692], ["N", 0.8333, 0.6667, 0.0692], ["N", 0.8333, 0.1667, 0.0692], ["Ga", 0.0, 0.5, 0.1111], ["Ga", 0.1667, 0.8333, 0.1111], ["Ga", 0.0, 0.0, 0.1111], ["Ga", 0.1667, 0.3333, 0.1111], ["Ga", 0.3333, 0.6667, 0.1111], ["Ga", 0.3333, 0.1667, 0.1111], ["Ga", 0.5, 0.5, 0.1111], ["Ga", 0.6667, 0.8333, 0.1111], ["Ga", 0.5, 0.0, 0.1111], ["Ga", 0.6667, 0.3333, 0.1111], ["Ga", 0.8333, 0.6667, 0.1111], ["Ga", 0.8333, 0.1667, 0.1111], ["N", 0.1667, 0.6667, 0.1247], ["N", 0.3333, 1.0, 0.1247], ["N", 0.1667, 0.1667, 0.1247], ["N", 0.3333, 0.5, 0.1247], ["N", 0.5, 0.8333, 0.1247], ["N", 0.5, 0.3333, 0.1247], ["N", 0.6667, 0.6667, 0.1247], ["N", 0.8333, 1.0, 0.1247], ["N", 0.6667, 0.1667, 0.1247], ["N", 0.8333, 0.5, 0.1247], ["N", 0.0, 0.8333, 0.1247], ["N", 1.0, 0.3333, 0.1247], ["Ga", 0.1667, 0.6667, 0.1666], ["Ga", 0.3333, 1.0, 0.1666], ["Ga", 0.1667, 0.1667, 0.1666], ["Ga", 0.3333, 0.5, 0.1666], ["Ga", 0.5, 0.8333, 0.1666], ["Ga", 0.5, 0.3333, 0.1666], ["Ga", 0.6667, 0.6667, 0.1666], ["Ga", 0.8333, 1.0, 0.1666], ["Ga", 0.6667, 0.1667, 0.1666], ["Ga", 0.8333, 0.5, 0.1666], ["Ga", 0.0, 0.8333, 0.1666], ["Ga", 1.0, 0.3333, 0.1666], ["N", 0.0, 0.5, 0.1803], ["N", 0.1667, 0.8333, 0.1803], ["N", 0.0, 0.0, 0.1803], ["N", 0.1667, 0.3333, 0.1803], ["N", 0.3333, 0.6667, 0.1803], ["N", 0.3333, 0.1667, 0.1803], ["N", 0.5, 0.5, 0.1803], ["N", 0.6667, 0.8333, 0.1803], ["N", 0.5, 0.0, 0.1803], ["N", 0.6667, 0.3333, 0.1803], ["N", 0.8333, 0.6667, 0.1803], ["N", 0.8333, 0.1667, 0.1803], ["Ga", 0.0, 0.5, 0.2221], ["Ga", 0.1667, 0.8333, 0.2221], ["Ga", 0.0, 0.0, 0.2221], ["Ga", 0.1667, 0.3333, 0.2221], ["Ga", 0.3333, 0.6667, 0.2221], ["Ga", 0.3333, 0.1667, 0.2221], ["Ga", 0.5, 0.5, 0.2221], ["Ga", 0.6667, 0.8333, 0.2221], ["Ga", 0.5, 0.0, 0.2221], ["Ga", 0.6667, 0.3333, 0.2221], ["Ga", 0.8333, 0.6667, 0.2221], ["Ga", 0.8333, 0.1667, 0.2221], ["N", 0.1667, 0.6667, 0.2358], ["N", 0.3333, 1.0, 0.2358], ["N", 0.1667, 0.1667, 0.2358], ["N", 0.3333, 0.5, 0.2358], ["N", 0.5, 0.8333, 0.2358], ["N", 0.5, 0.3333, 0.2358], ["N", 0.6667, 0.6667, 0.2358], ["N", 0.8333, 1.0, 0.2358], ["N", 0.6667, 0.1667, 0.2358], ["N", 0.8333, 0.5, 0.2358], ["N", 0.0, 0.8333, 0.2358], ["N", 1.0, 0.3333, 0.2358], ["H", 0.3333, 1.0, 0.2576], ["H", 0.1667, 0.1667, 0.2576], ["H", 0.3333, 0.5, 0.2576], ["H", 0.5, 0.8333, 0.2576], ["H", 0.6667, 0.6667, 0.2576], ["H", 0.6667, 0.1667, 0.2576], ["H", 0.8333, 0.5, 0.2576], ["H", 0.0, 0.8333, 0.2576], ["H", 1.0, 0.3333, 0.2576], ["O", 0.2259, 0.7366, 0.6892], ["O", 0.97, 0.4523, 0.6424], ["O", 0.1866, 0.003, 0.8016], ["O", 0.5381, 0.1838, 0.8535], ["O", 0.1796, 0.8217, 0.961], ["Sc", 0.907, 0.7905, 0.6658], ["O", 0.0323, 0.9899, 0.6374], ["O", 0.8601, 0.1304, 0.637], ["O", 0.9968, 0.4992, 0.9643], ["O", 0.8159, 0.4012, 0.8962], ["O", 0.9027, 0.6598, 0.6364], ["Sc", 0.1702, 0.2071, 0.8706], ["O", 0.2041, 0.8954, 0.6341], ["O", 0.827, 0.4701, 0.7087], ["Sc", 0.1944, 0.1312, 0.7704], ["O", 0.4617, 0.7362, 0.6919], ["Si", 0.6194, 0.1044, 0.6681], ["Sc", 0.7486, 0.2615, 0.7848], ["Sc", 0.6614, 0.0329, 0.9341], ["O", 0.0064, 0.9999, 0.9586], ["Sc", 0.799, 0.459, 0.6628], ["O", 0.5197, 0.118, 0.7894], ["O", 0.8886, 0.4193, 0.7621], ["O", 0.277, 0.6288, 0.958], ["O", 0.4964, 0.0392, 0.693], ["O", 0.7583, 0.0777, 0.8507], ["O", 0.5145, 0.5795, 0.8353], ["O", 0.8013, 0.3463, 0.8252], ["Sc", 0.2281, 0.7422, 0.8583], ["Si", 0.4925, 0.4103, 0.7742], ["O", 0.202, 0.9953, 0.6794], ["O", 0.7681, 0.8573, 0.6537], ["Si", 0.2829, 0.1685, 0.9287], ["Sc", 0.0398, 0.8369, 0.9381], ["O", 0.0289, 0.5717, 0.8664], ["O", 0.2164, 0.0056, 0.9186], ["Si", 0.8235, 0.0121, 0.874], ["O", 0.3746, 0.2776, 0.7931], ["O", 0.2865, 0.1023, 0.7381], ["Sc", 0.9148, 0.1471, 0.7427], ["O", 0.3204, 0.1724, 0.636], ["O", 0.6319, 0.3741, 0.6374], ["O", 0.492, 0.5234, 0.64], ["Si", 0.6819, 0.688, 0.9515], ["Si", 0.1221, 0.4921, 0.949], ["O", 0.6742, 0.8229, 0.9633], ["O", 0.3166, 0.9305, 0.8362], ["O", 0.6045, 0.1366, 0.9054], ["O", 0.326, 0.6557, 0.8445], ["Si", 0.4621, 0.9544, 0.7794], ["Sc", 0.9918, 0.1513, 0.9389], ["Sc", 0.3239, 0.9055, 0.6687], ["Sc", 0.6338, 0.3205, 0.9222], ["Sc", 0.6605, 0.5083, 0.7193], ["O", 0.2856, 0.1322, 0.8591], ["Si", 0.3843, 0.556, 0.8548], ["O", 0.661, 0.3083, 0.9608], ["O", 0.9585, 0.3191, 0.7155], ["O", 0.7399, 0.7953, 0.8102], ["Sc", 0.7245, 0.2359, 0.8633], ["O", 0.4127, 0.4644, 0.7538], ["O", 0.7568, 0.9338, 0.7292], ["Sc", 0.7345, 0.9662, 0.8105], ["O", 0.0866, 0.4923, 0.9149], ["O", 0.7558, 0.695, 0.7399], ["Sc", 0.4422, 0.3431, 0.6677], ["O", 0.4785, 0.9617, 0.7448], ["O", 0.1257, 0.3506, 0.9595], ["O", 0.8326, 0.7012, 0.9614], ["Sc", 0.0272, 0.3283, 0.6671], ["Sc", 0.9068, 0.5547, 0.8316], ["Sc", 0.4987, 0.1702, 0.7299], ["O", 0.4309, 0.2437, 0.9111], ["O", 0.975, 0.0534, 0.8626], ["Sc", 0.5742, 0.9136, 0.7164], ["O", 0.262, 0.3957, 0.856], ["Si", 0.3003, 0.6517, 0.6779], ["O", 0.2943, 0.8532, 0.783], ["O", 0.1734, 0.2135, 0.9147], ["O", 0.7098, 0.2082, 0.7357], ["Si", 0.8305, 0.0233, 0.6631], ["O", 0.6203, 0.5256, 0.793], ["O", 0.7025, 0.8473, 0.8741], ["O", 0.5516, 0.8975, 0.7951], ["O", 0.5137, 0.0287, 0.6406], ["O", 0.1307, 0.2348, 0.741], ["O", 0.5536, 0.539, 0.9618], ["Si", 0.5894, 0.7476, 0.8983], ["O", 0.9487, 0.8745, 0.7049], ["Si", 0.9754, 0.5354, 0.8995], ["O", 0.9593, 0.1079, 0.6847], ["Si", 0.1879, 0.0274, 0.6465], ["O", 0.2163, 0.4923, 0.6879], ["Sc", 0.5828, 0.6593, 0.6705], ["O", 0.6845, 0.0029, 0.6776], ["O", 0.9794, 0.984, 0.7527], ["Sc", 0.292, 0.4081, 0.719], ["O", 0.1537, 0.3311, 0.639], ["O", 0.6817, 0.6975, 0.9171], ["O", 0.5369, 0.8378, 0.9168], ["O", 0.9882, 0.6727, 0.9137], ["O", 0.8381, 0.075, 0.9066], ["Sc", 0.3954, 0.15, 0.8238], ["Sc", 0.3411, 0.8185, 0.9351], ["O", 0.4885, 0.506, 0.6978], ["Si", 0.2077, 0.8718, 0.8087], ["O", 0.7687, 0.6046, 0.8391], ["Sc", 0.3905, 0.0641, 0.8851], ["O", 0.7395, 0.6176, 0.6793], ["O", 0.3122, 0.8521, 0.8943], ["O", 0.7488, 0.2551, 0.6684], ["O", 0.0844, 0.7245, 0.8196], ["O", 0.5757, 0.3561, 0.7529], ["O", 0.5467, 0.3045, 0.6966], ["O", 0.3117, 0.2011, 0.962], ["O", 0.8289, 0.142, 0.9609], ["O", 0.4883, 0.9708, 0.9595], ["Sc", 0.1297, 0.0834, 0.7102], ["O", 0.8339, 0.1335, 0.7823], ["Si", 0.8514, 0.3649, 0.7291], ["Si", 0.6636, 0.6337, 0.82], ["Si", 0.8541, 0.8565, 0.7337], ["O", 0.3327, 0.695, 0.6436], ["O", 0.4539, 0.6101, 0.8867], ["O", 0.2625, 0.2606, 0.6905]]}, "definitions": "The barrier for holes is the channel's valence edge less the insulator's, and that for electrons is the insulator's conduction edge less the channel's. By our own rule, the glass's valence edge passes over one filled level for every 20 anions, which in oxides usually puts it 0.2 to 0.7 eV under the highest, and with nitrogen can put it further. Its conduction edge passes over up to as many empty levels that are spread over fewer than ten atoms.", "run_times": ["r²SCAN and HSE06 on the channel's crystal (4 atoms): 11 s on 16 vCPUs (Intel Xeon).", "melt, quench and vibrations of the glass with PET-MAD, 6 runs (108 atoms): 976 to 2,361 s each on 4 vCPUs (AMD EPYC, Intel Xeon).", "r²SCAN relaxation of the glass in the DFT code, 6 runs (108 atoms): 105 to 557 s each on 16 vCPUs (AMD EPYC, Intel Xeon).", "levels of the glass in the DFT code, once with HSE06 and twice with dielectric-dependent PBE0, 6 runs (108 atoms): 223 to 431 s each on 16 vCPUs (AMD EPYC).", "melt and quench of the insulator on the channel with PET-MAD, 10 runs (293 atoms): 768 to 1,494 s each on 16 vCPUs (AMD EPYC, Intel Xeon).", "r²SCAN relaxation of the stack in the DFT code, 10 runs (383 atoms): 377 to 1,167 s each on 16 vCPUs (AMD EPYC, Intel Xeon)."]}